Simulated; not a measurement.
{"property": "binding of a point defect to a dislocation", "host": "Ge", "host_structure": "diamond-cubic", "dislocation": "90° Shockley partial", "burgers_vector": "1/6⟨112⟩, 2.32 Å long", "line": "⟨110⟩", "glide_plane": "{111}", "form": "glide set, with the double-period reconstruction", "defect": "interstitial O", "series": ["Interstitials at the 90° Shockley partial (double period) in Ge, by defect", "Interstitial O at the dislocations of Ge, by dislocation", "Interstitial O at the 90° Shockley partial (double period) in diamond-cubic elements, by host"], "definition": "The defect's energy in the perfect crystal less that at its best place found at the core, each over the same cell without it, so that a positive value means attraction. The defect is defined by the atoms added and removed, and may take any shape. The main value has the Fermi level at the middle of each method's own gap, and on each side the charge that HSE06 makes stable there, among those found. The cores' own bands keep their filling.", "cell": "A periodic cell of 576 atoms, 16.1 Å long along the line, has two straight dislocations of opposite sign, joined by a ribbon of intrinsic stacking fault. Each lies 20 Å from the nearest other, and the cell was strained to cancel its mean stress, except along the line. One dislocation takes the defect.", "method": "Plane-wave PAW DFT in our DFT code, at 0 K, with no vibrations or spin–orbit coupling. Every run has a cutoff of 330 eV (the middle of its fade, and below the program's default for many elements), with our DFT code's larger frozen core for Ge, and Gaussian smearing of 0.01 eV. r²SCAN relaxed the structures, at its own lattice. The values in HSE06 and a dielectric-dependent r²SCAN hybrid (5.6% exact exchange, which is 1/ε∞ in r²SCAN) are single points on those. Each supercell's energy follows our DFT code's search for lower electronic states, magnetic ones included. The reference is a perfect supercell of 576 atoms with the same length along the line. Forces are under 0.02 eV/Å, at the k-point (¼, ¼, ¼). Charged cells have Kumagai and Oba's correction, with r²SCAN's static permittivity (a mean of 17.7), and the two cells are aligned by the potential at the atoms farthest from the cores. A charge counts only where our own test finds its carriers bound to the defect, and not spread through the cell or along a core. A carrier that only a hybrid's own relaxation would trap is missed.", "search": "At the core the learned potential PET-MAD made 96 relaxations, from unlike hollows and other places and from random leaps. At each charge of the main search another learned potential relaxed 76 starts. In 32 more in all, the interstitial had changed places with a near atom. DFT relaxed 7 structures: the lowest of those. The perfect crystal was searched likewise, with 2 in DFT.", "known_errors": "This kind of calculation missed its small check against measurements. In Si, r²SCAN binds neutral O 44% and neutral B 90% more strongly than measured, and neutral Au 53% more weakly, though measurements average over sites. A weaker check of sites, mostly against images of nitride alloys, passed with 9 of 10: in eight cases in GaN, AlN and diamond (four from one experiment) r²SCAN puts the solute on the observed side of the core, as its size alone would, and in GaN it picks the dislocation that gathers more Al, but not the one that gathers more Mg. Binding energies in other hosts, and the charge levels, are unchecked. In 15 repeats, a cell with 1.8 times the atoms changed r²SCAN's binding by 0.025 eV (3%) on average, and by up to 0.08 eV (20%) for a charged dopant in GaAs. In 5, a longer line changed it by 0.016 eV (1%) on average. In 29 random cases, two searches from different seeds, one twice as wide and neither with exchanges of atoms, gave main values within 0.05 eV in 25. For a vacancy and an interstitial in SiC they differed by 0.6 and 0.7 eV (19 and 66%). In 6 cases the energy at some charge differed by over 0.1 eV, so the other charges and the levels are less sure. On 67 bindings in 14 semiconductors, r²SCAN in VASP differed by 0.024 eV (2%) on average, and at most by 0.18 eV (43%), for Cu in InP. That leaves out five in which VASP ended in another spin state, and those in which it gave no value. In 58 tests of r²SCAN, PBEsol and RPBE on small cells, these settings gave forces within 0.5% of those at 600 eV with the default cores.", "doubts": ["Some of these results are doubtful; see the notes after them."], "charge": {"at_the_core": 0, "in_the_perfect_crystal": 0}, "binding_energy_eV": {"r²SCAN": 0.95, "HSE06": 0.98, "dielectric-dependent r²SCAN hybrid": 0.98}, "agreement": "All find attraction. They span 0.03 eV, or 3% of their mean size.", "charge_levels": {"about": "Transitions between the charges that count, in eV above the perfect crystal's valence edge, so with no shallow, hydrogen-like ones. HSE06 has only the charges that r²SCAN makes stable in or near its gap, at the core or in the crystal. The core's are given only within the window in which the clean core stays neutral, as judged by the clean array's bands and by opening a bond to trap two carriers.", "r²SCAN": {"crystal's_gap": 0.34, "in_the_perfect_crystal": "none found", "window": [0.02, 0.24], "at_the_core": "none found", "binding_eV_with_the_Fermi_level_at_the_window's_ends": [0.95, 0.95]}, "HSE06": {"crystal's_gap": 0.77, "in_the_perfect_crystal": "none found", "window": [0.04, 0.61], "at_the_core": "none found", "binding_eV_with_the_Fermi_level_at_the_window's_ends": [0.98, 0.98]}}, "by_place": {"about": "r²SCAN's binding at each unlike place that it relaxed, with the charge 0 there and in the perfect crystal.", "columns": ["x from the core's middle (Å)", "y", "the clean site's volume (% over the crystal's)", "nearest atoms", "binding (eV)"], "rows": [[1.4, 2.5, 4.9, "2 Ge at 1.79 Å", 0.95], [-2.2, 2.6, 3.5, "2 Ge at 1.79 Å", 0.84], [2.8, 0.1, 1.4, "2 Ge at 1.79–1.81 Å", 0.8], [-0.1, 0.4, 4.2, "2 Ge at 1.79 Å", 0.79], [-2.5, 0.1, 1.5, "2 Ge at 1.79–1.80 Å", 0.78], [5.2, 0.0, 1.9, "2 Ge at 1.78 Å", 0.65], [-1.5, -0.3, 1.2, "2 Ge at 1.78–1.81 Å", 0.52]]}, "structures_in_r²SCAN": {"about": "Of the main states. Atoms are given in Å from the guest, with z along the line, and at the core y normal to {111}. The crystal's nearest neighbours are 2.46 Å apart. An interstitial's clean site is the six nearest atoms of the clean cell. A Löwdin charge depends on its basis, and suits only a comparison of the two places.", "clean_core": {"period_ang": 8.03, "in_8.03_ang_of_line": {"rings_of_3_4_5_or_7_atoms": {"5": 4, "7": 8}, "atoms_without_their_four_usual_neighbours": {}}, "shortest_and_longest_bonds_ang": {"Ge–Ge": [2.4, 2.58]}, "least_and_greatest_bond_angle_deg": [94, 134]}, "at_the_core": {"ang_from_the_core's_middle": 2.9, "side": "away from the extra half-plane (stretched)", "clean_site's_Voronoi_volume_percent_over_the_crystal's": 4.9, "electron's_potential_energy_at_the_clean_site_over_the_far_atoms'_eV": -0.09, "nearest_atoms": "2 Ge at 1.79 Å", "host_atoms_that_moved_over_0.3_bonds": 0, "Lowdin_charge_e": -0.73, "moment_added_to_the_cell_muB": 0.0, "atoms": ["O 0.00 0.00 0.00", "Ge -1.78 0.10 0.15", "Ge 1.43 1.09 0.02", "Ge -2.18 -2.29 0.45", "Ge 2.51 0.31 2.08", "Ge 2.56 0.32 -2.02", "Ge -2.59 1.06 -1.96", "Ge -0.65 -3.14 -1.25", "Ge 1.66 -3.13 -0.21", "Ge -2.57 1.05 2.24", "Ge 1.07 3.56 0.04", "Ge 2.66 -2.16 1.88", "Ge -1.12 0.27 -3.83", "Ge -0.51 -2.14 -3.54", "Ge 2.93 -2.14 -2.05", "Ge 1.22 1.14 -3.95", "Ge -1.11 0.27 4.18", "Ge 1.22 1.14 4.06"]}, "in_the_perfect_crystal": {"nearest_atoms": "2 Ge at 1.77 Å", "host_atoms_that_moved_over_0.3_bonds": 0, "Lowdin_charge_e": -0.75, "moment_added_to_the_cell_muB": 0.0, "relaxation_volume_from_the_cell's_pressure_ang3": 13.6, "atoms": ["O 0.00 0.00 0.00", "Ge -0.51 -1.67 -0.28", "Ge -0.51 1.67 -0.28", "Ge 1.84 2.26 -0.31", "Ge 0.64 -2.26 1.78", "Ge 0.62 -2.17 -2.37", "Ge -1.76 2.17 1.75", "Ge 2.88 1.24 1.68", "Ge 2.88 -1.24 1.69", "Ge -1.74 2.09 -2.35", "Ge -2.92 -2.09 -0.30", "Ge 2.89 -1.23 -2.29", "Ge 2.89 1.25 -2.30", "Ge -0.55 1.22 3.68", "Ge -0.56 -1.25 3.68"]}}, "notes_on_the_results": {"doubts": ["Our DFT code warned of gap_may_close in HSE06 and the dielectric-dependent r²SCAN hybrid."]}, "run_times": ["r²SCAN relaxation of the host alone in the dipole's cell, with a search for lower electronic states, in our DFT code (576 atoms): 376 s on 32 vCPUs (AMD EPYC).", "a search of a defect's sites and shapes, with the learned potential PET-MAD, 2 runs (576 atoms): 339 to 892 s each on 16 vCPUs (AMD EPYC).", "r²SCAN relaxation of the defect in the dipole's cell, with a search for lower electronic states, in our DFT code, 7 runs (577 atoms): 561 to 769 s each on 32 vCPUs (AMD EPYC, Intel Xeon).", "relaxations with a learned potential, and not DFT, 8 runs (577 atoms): 5 to 18 s each on one shared H100.", "HSE06 single point of the defect in the dipole's cell, with a search for lower electronic states, in our DFT code (577 atoms): 55 s on one H200.", "HSE06 single point of the host alone in the dipole's cell, with a search for lower electronic states, in our DFT code (576 atoms): 48 s on one H200.", "r²SCAN relaxation of carriers that the clean core traps, in the dipole's cell, with a search for lower electronic states, in our DFT code, 2 runs (576 atoms): 417 to 443 s each on 32 vCPUs (AMD EPYC).", "dielectric-dependent r²SCAN hybrid single point of the defect in the dipole's cell, with a search for lower electronic states, in our DFT code (577 atoms): 75 s on one H100.", "dielectric-dependent r²SCAN hybrid single point of the host alone in the dipole's cell, with a search for lower electronic states, in our DFT code (576 atoms): 61 s on one H200.", "r²SCAN relaxation of the host alone in the perfect supercell, with a search for lower electronic states, in our DFT code (576 atoms): 359 s on 32 vCPUs (AMD EPYC).", "r²SCAN relaxation of the defect in the perfect supercell, with a search for lower electronic states, in our DFT code, 2 runs (577 atoms): 594 to 640 s each on 32 vCPUs (AMD EPYC).", "HSE06 single point of the defect in the perfect supercell, with a search for lower electronic states, in our DFT code (577 atoms): 53 s on one H100.", "HSE06 single point of the host alone in the perfect supercell, with a search for lower electronic states, in our DFT code (576 atoms): 46 s on one H200.", "dielectric-dependent r²SCAN hybrid single point of the defect in the perfect supercell, with a search for lower electronic states, in our DFT code (577 atoms): 60 s on one H200.", "dielectric-dependent r²SCAN hybrid single point of the host alone in the perfect supercell, with a search for lower electronic states, in our DFT code (576 atoms): 62 s on one H200."]}